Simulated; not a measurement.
{"formula": "SnTa2O6", "space_group": "C2/c", "property": "electric field gradients and quadrupole couplings", "method": {"name": "r²SCAN", "program": "dft", "known_error": "In our tests on 74 crystals, 83 quadrupole couplings of various elements lay typically 10% from the measured ones, and within 25% four times in five, though small ones can be far off."}, "notes": ["The gradients are for atoms at rest. Vzz is the tensor's principal value of largest size. A coupling is the size of eQVzz/h, for the isotope's tabulated quadrupole moment Q (Stone, IAEA, INDC(NDS)-0833, 2021). A site's number counts its element's sites in the structure's order.", "Spin–orbit coupling is left out, which can move the gradients at and beside Sn and Ta. In our tests it moved some heavy elements' by next to nothing, and Bi's in Bi₂Se₃ by over half.", "The remaining notes are on the crystal's structure and ground state.", "The gap in r²SCAN is typically 20 to 30% too narrow, by our tests."], "caution": "Some of these results are doubtful; see the notes after them.", "structure": {"cell": {"a": 17.264, "b": 4.87, "c": 5.556, "beta": 91.38}, "sites": [["Sn", "4e", 0, 0.2289, 0.25], ["Ta", "8f", 0.1699, 0.2434, 0.6635], ["O", "8f", 0.073, 0.08, 0.5945], ["O", "8f", 0.1442, 0.4594, 0.9279], ["O", "8f", 0.2188, 0.062, 0.3515]], "relaxed_in": "r²SCAN", "starting_structure": "a calculated one from the Materials Project"}, "values": {"sites": {"Sn": {"Vzz_1e21_V_per_m2": -20.6, "asymmetry": 0.25}, "Ta": {"Vzz_1e21_V_per_m2": 10.6, "asymmetry": 0.41, "isotope": "181Ta", "quadrupole_coupling_size_MHz": 809, "highest_NQR_line_MHz": 170}, "O1": {"Vzz_1e21_V_per_m2": 3.53, "asymmetry": 0.91, "Vzz_axis": "at 52° to its shortest bond (to Ta)", "isotope": "17O", "quadrupole_coupling_size_MHz": 2.19, "highest_NQR_line_MHz": 0.587}, "O2": {"Vzz_1e21_V_per_m2": 1.73, "asymmetry": 0.09, "Vzz_axis": "towards a neighbouring Ta", "isotope": "17O", "quadrupole_coupling_size_MHz": 1.07, "highest_NQR_line_MHz": 0.321}, "O3": {"Vzz_1e21_V_per_m2": -3.82, "asymmetry": 0.56, "Vzz_axis": "at 86° to its shortest bond (to Ta)", "isotope": "17O", "quadrupole_coupling_size_MHz": 2.36, "highest_NQR_line_MHz": 0.672}}}, "ground_state": {"method": "r²SCAN", "program": "dft", "energy_above_hull_meV_per_atom": 0, "magnetic_order": "none"}, "notes_on_the_results": {"notes": ["By Löwdin's projections, O1's p orbital along the axis of Vzz holds 1.58 electrons, and the two across it 1.68 each on average; O2's p orbital along the axis of Vzz holds 1.60 electrons, and the two across it 1.66 each on average; O3's p orbital along the axis of Vzz holds 1.73 electrons, and the two across it 1.65 each on average. These counts move charge from anions to cations, so they compare only between sites with like neighbours, and to about 0.03 electron. So small an imbalance says little about the gradient.", "Where the asymmetry is near 1, Vzz's sign and axis say little.", "The remaining notes are on the crystal's structure and ground state.", "The crystal's relaxation began in space group Cc with 18 atoms in the primitive cell, and ended within 0.03 Å of the higher symmetry of space group C2/c."]}, "run_times": {"this_property": ["r²SCAN single point with electric field gradients (18 atoms, 196 k-points): 11 s on 16 vCPUs (Intel Xeon).", "r²SCAN single point (18 atoms, 196 k-points): 11 s on 16 vCPUs (Intel Xeon).", "Together these used 5.9 vCPU-minutes."]}}